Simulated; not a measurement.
{"formula": "Rb2CrCl5·H2O", "space_group": "Pnma", "property": "Bader charges", "method": {"name": "r²SCAN+U (U = 1 eV on Cr), with Bader's analysis of the density", "program": "our DFT code", "known_error": "In our tests on over 100 crystals, our DFT code's and VASP's mean charges of an element differed by 0.01 e in the median, and by about 0.3 e at most, in perchlorates, where our DFT code's match a calculation with all the electrons."}, "notes": ["A Bader charge is not an oxidation state: in a salt it's usually smaller, and in an alloy it also counts how the atoms share the space.", "Our own script averages the atoms' charges, and gives any maximum of the density on a bond between two like atoms of a non-metal or metalloid to those atoms.", "The remaining notes are on the crystal's structure and ground state.", "In our tests on five chlorides and bromides, the gap in r²SCAN with a U was up to 1.5 eV too narrow.", "r²SCAN+U can choose the wrong magnetic order, or give one to a crystal that really has none."], "values": {"mean_charges_e": {"Rb": 0.88, "Cr": 1.72, "O": -1.23, "H": 0.63, "Cl": -0.7}, "mean_basin_volumes_Å3": {"Rb": 27.6, "Cr": 8.9, "O": 17.1, "H": 2.1, "Cl": 32.0}}, "structure": {"cell": {"a": 13.842, "b": 9.562, "c": 7.464}, "sites": [["Rb", "8d", 0.1493, 0.0019, 0.1391], ["Cr", "4c", 0.3963, 0.25, 0.1944], ["O", "4c", 0.0188, 0.25, 0.4561], ["H", "8d", 0.0351, 0.1674, 0.5269], ["Cl", "4c", 0.2585, 0.25, 0.3762], ["Cl", "4c", 0.2989, 0.25, 0.9351], ["Cl", "4c", 0.4925, 0.25, 0.4567], ["Cl", "8d", 0.0973, 0.5025, 0.6888]], "relaxed_in": "r²SCAN+U (U = 1 eV on Cr)", "starting_structure": "a measured one from the Crystallography Open Database"}, "ground_state": {"method": "r²SCAN+U", "program": "our DFT code", "energy_above_hull_meV_per_atom": 0, "magnetic_order": "antiferromagnetic"}, "run_times": {"this_property": ["Our DFT code, r²SCAN+U single point with Bader charges (44 atoms, 54 k-points, spin-polarised): 1.9 min on 16 vCPUs (AMD EPYC)."]}}